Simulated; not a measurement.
{"formula": "PbCdCl4", "space_group": "C2/m", "property": "refractive index and optical absorption", "method": {"name": "r²SCAN with spin–orbit coupling, by independent particles, with the shift that would give HSE06's gap without the coupling, and without excitons, local fields or phonons", "program": "dft", "known_error": "In our tests it missed 15 measured gaps of compounds of Tl, Pb or Bi by 0.4 eV on average, mostly too low, and eight refractive indices were 4% too high."}, "notes": ["Each transition is smeared by 0.1 eV, which limits how well an onset is placed.", "Local fields would lower the index and the absorption most for light polarised perpendicular to its layers. In our tests on four layered semiconductors, that index less the one within the layers was 0.2 to 0.6 too high, so a large birefringence may be half the real one, and a small one many times too small or of the wrong sign.", "In our tests on five halides of Tl or Pb, HSE06's gap with the coupling was 0.4 to 1.0 eV narrower than the measured one.", "The remaining notes are on the crystal's structure and ground state.", "Without spin–orbit coupling, the gap in r²SCAN+rVV10 of a halide of Tl or Pb is typically about 10% too narrow.", "With spin–orbit coupling a gap in r²SCAN+rVV10 is usually too narrow, so it needn't be nearer the real one than the gap without."], "structure": {"cell": {"a": 11.502, "b": 4.033, "c": 7.223, "beta": 102.9}, "sites": [["Pb", "2a", 0, 0, 0], ["Cd", "2d", 0, 0.5, 0.5], ["Cl", "4i", 0.1235, 0, 0.3967], ["Cl", "4i", 0.3667, 0, 0.1515]], "relaxed_in": "r²SCAN+rVV10", "starting_structure": "a calculated one from the Alexandria database"}, "values": {"refractive_index_at_long_wavelengths": 1.99, "electronic_permittivity": 3.95, "refractive_index_at_589_nm": 2.05, "refractive_index_at_589_nm_by_polarisation": {"nearly perpendicular to the bc plane": 1.98, "along b": 2.06, "at 7° from c": 2.11}, "birefringence_at_long_wavelengths": 0.12, "birefringence_at_589_nm": 0.134, "abbe_number": 21, "onset_of_direct_absorption_at_1_per_μm_eV": 4.36, "onset_above_band_gap_eV": 0.33, "onset_of_direct_absorption_at_10_per_μm_eV": 4.4, "direct_absorption_at_589_nm_per_μm": 0, "efficiency_of_an_ideal_solar_cell_0.5_μm_thick_by_direct_absorption_percent": 0.0}, "ground_state": {"method": "r²SCAN+rVV10", "program": "dft", "energy_above_hull_meV_per_atom": 59, "magnetic_order": "none"}, "notes_on_the_results": {"notes": ["Every transition is moved up by 0.62 eV, which without the coupling would make the least direct gap 4.80 eV, as in HSE06. The coupling narrows r²SCAN's least direct gap by 0.45 eV, to 3.74 eV, which the shift makes 4.36 eV. It narrows r²SCAN's band gap by 0.44 eV, and the same change turns the 4.47 eV in HSE06 into 4.03 eV.", "All polarisations reach 1 per μm together, at 4.36 eV.", "Up to 11 eV, the mean ε₂, smoothed by 0.1 eV, has peaks of 3.4 at 4.6 eV, 5.7 at 6.0 eV and 6.2 at 7.0 eV.", "Without the coupling, by the same functional and shift, absorption would reach 1 per μm at 4.80 eV, which is 0.33 eV above its band gap of 4.47 eV; the spread between polarisations would be 0.18 eV; the index at 589 nm would be 2.02; the Abbe number would be 25.5; a film's efficiency would be 0.0%."]}, "run_times": {"this_property": ["r²SCAN single point, 2 runs (6 atoms): 10 s (60 k-points) and 14 s (225 k-points) on 4 vCPUs (Intel Xeon).", "r²SCAN single point with band energies, 3 runs (6 atoms, 60 k-points): from 11 s (bands at 25 k-points) to 25 s (bands at 118 k-points) on 4 vCPUs (Intel Xeon), summing to 48 s.", "HSE06 single point with band energies (6 atoms, 36 k-points, bands at 7 k-points): 7 s on 16 vCPUs (AMD EPYC).", "r²SCAN+SOC single point with band energies (6 atoms, 60 k-points, with a search for the band edges over many further k-points): 12 s on 16 vCPUs (Intel Xeon).", "r²SCAN+SOC single point with independent-particle optics (6 atoms, 128 k-points, 3,456-point k-mesh for the optics, 122 bands): 5.3 min on 16 vCPUs (Intel Xeon).", "r²SCAN single point with independent-particle optics (6 atoms, 128 k-points, 3,456-point k-mesh for the optics, 61 bands): 55 s on 16 vCPUs (Intel Xeon).", "r²SCAN single point with independent-particle optics (6 atoms, 120 k-points, 60-point k-mesh for the optics, 61 bands, k·p interpolation between the k-points): 28 s on 4 vCPUs (Intel Xeon).", "Together these used 1.9 vCPU-hours."]}}